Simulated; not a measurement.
{"formula": "Rb3PuBr6", "space_group": "P2_1/c", "property": "a calculation that gave no result", "of": {"calculation": "harmonic phonons", "settings": {"functional": "r2SCAN", "listed": true}}, "method": {"name": "harmonic phonons, for the crystal as relaxed in r²SCAN+rVV10", "program": "dft"}, "notes": ["The remaining notes are on the crystal's structure and ground state.", "A partly filled 5f shell has several states in r²SCAN, and a calculation can end in one that is up to 0.1 eV per atom above the lowest, with another gap and another ranking of the magnetic orders.", "r²SCAN puts the filled 5f levels of plutonium too high and the empty ones too low, so the real gap may be much wider than r²SCAN's, as it was by 1.5 to 2 eV in our tests of three dioxides.", "With spin–orbit coupling a gap in r²SCAN+rVV10 is usually too narrow, so it needn't be nearer the real one than the gap without.", "r²SCAN+rVV10 can choose the wrong magnetic order, or give one to a crystal that really has none."], "caution": "The crystal's structure or ground state is in some doubt; see the notes after the results.", "structure": {"cell": {"a": 7.82, "b": 8.738, "c": 13.416, "beta": 122.45}, "sites": [["Rb", "2a", 0, 0, 0], ["Rb", "4e", 0.2056, 0.0905, 0.7451], ["Pu", "2d", 0.5, 0, 0.5], ["Br", "4e", 0.1456, 0.1676, 0.4473], ["Br", "4e", 0.271, 0.7169, 0.425], ["Br", "4e", 0.4075, 0.0589, 0.2666]], "relaxed_in": "r²SCAN+rVV10", "starting_structure": "a calculated one from the Alexandria database"}, "ground_state": {"method": "r²SCAN+rVV10", "program": "dft", "energy_above_hull_meV_per_atom": 32, "magnetic_order": "ferromagnetic", "kind_of_order_is_decided_in_this_method": false}, "notes_on_the_results": {"notes": ["It was stopped before it finished.", "The remaining notes are on the crystal's structure and ground state.", "The ground state's moments on plutonium are the spins alone, without the orbital moments that spin–orbit coupling brings. The real moments on plutonium, and their order, may be quite different, or they may vanish.", "The magnetic order is undecided, since the lowest states are too close to rank with confidence."]}, "run_times": {"this_calculation": ["r²SCAN+rVV10 single point, 94 runs (spin-polarised): from 11 min (20 atoms, 32 k-points) to 1.7 h (40 atoms, 16 k-points) on 16 vCPUs, summing to 77 h.", "r²SCAN+rVV10 single point, 2 runs (40 atoms, 16 k-points, spin-polarised): 48 to 50 min each on 32 vCPUs (Intel Xeon).", "r²SCAN+rVV10 single point, with its SCF unconverged, 31 runs (spin-polarised): from 27 min to 1.8 h (both of those: 40 atoms, 16 k-points) on 16 vCPUs, summing to 35 h.", "PBEsol+U single point, 4 runs (20 atoms, spin-polarised): from 34 s (8 k-points, light settings) to 3.2 min (12 k-points) on 4 vCPUs (Intel Xeon), summing to 5.3 min.", "PBEsol+U search for the lowest filling of the orbitals, 2 runs (20 atoms, 4 k-points, spin-polarised, light settings): 42 s to 3.4 min each on 4 vCPUs (Intel Xeon).", "PBEsol+U relaxation, 2 runs (20 atoms, spin-polarised): 1.9 min (12 k-points, 12 steps) and 2.0 min (60 k-points, 2 steps) on 16 vCPUs (AMD EPYC).", "PBEsol+U single point with band energies, 2 runs (20 atoms, 60 k-points, spin-polarised): 54 s (bands at 56 k-points) and 69 s (bands at 28 k-points) on 16 vCPUs (Intel Xeon).", "PBEsol+U DFPT permittivity and Born charges with their ground state (20 atoms, 24 k-points, 192-point k-mesh for the field's response in a reduced basis, spin-polarised): 14 min on 16 vCPUs (Intel Xeon).", "Together these used 1846 vCPU-hours."]}}